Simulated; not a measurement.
{"formula": "BiFeF6", "space_group": "R-3", "property": "Bader charges", "method": {"name": "r²SCAN+U (U = 2.5 eV on Fe), with Bader's analysis of the density", "program": "our DFT code", "known_error": "In our tests on over 100 crystals, our DFT code's and VASP's mean charges of an element differed by 0.01 e in the median, and by about 0.3 e at most, in perchlorates, where our DFT code's match a calculation with all the electrons."}, "notes": ["A Bader charge is not an oxidation state: in a salt it's usually smaller, and in an alloy it also counts how the atoms share the space.", "Our own script averages the atoms' charges, and gives any maximum of the density on a bond between two like atoms of a non-metal or metalloid to those atoms.", "The values leave out spin–orbit coupling.", "The remaining notes are on the crystal's structure and ground state.", "In our tests on five chlorides and bromides, the gap in r²SCAN with a U was up to 1.5 eV too narrow. We have tested no fluoride, whose gap may be several eV too narrow.", "r²SCAN+U can choose the wrong magnetic order, or give one to a crystal that really has none."], "structure": {"cell": {"a": 5.344, "c": 14.754}, "sites": [["Bi", "3a", 0, 0, 0], ["Fe", "3b", 0, 0, 0.5], ["F", "18f", 0.0324, 0.3788, 0.2435]], "relaxed_in": "r²SCAN+U (U = 2.5 eV on Fe)", "starting_structure": "a calculated one, made by putting other elements into a structure from the Materials Project or the Crystallography Open Database and relaxing it with the learned potential PET-OMat"}, "values": {"mean_charges_e": {"Bi": 2.32, "Fe": 2.16, "F": -0.75}, "mean_basin_volumes_Å3": {"Bi": 17.6, "Fe": 7.2, "F": 16.0}}, "ground_state": {"method": "r²SCAN+U", "program": "our DFT code", "energy_above_hull_meV_per_atom": 54, "magnetic_order": "antiferromagnetic"}, "run_times": {"this_property": ["Our DFT code, r²SCAN+U single point with Bader charges (16 atoms, 200 k-points, spin-polarised): 33 s on 16 vCPUs (AMD EPYC)."]}}